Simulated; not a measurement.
{"formula": "AuZn2Sn", "space_group": "Cm", "property": "Mössbauer parameters", "of": {"nucleus": "197Au"}, "method": {"name": "r²SCAN", "program": "dft", "known_error": "Those of linear gold(I) were 11 to 38% too small, and those of square-planar gold(III) up to 1.9 mm/s off, most of all where the measured one is near zero."}, "notes": ["Spin–orbit coupling is left out, which can move the gradients at and beside Au and Sn. In our tests it moved some heavy elements' by next to nothing, and Bi's in Bi₂Se₃ by over half.", "Where the asymmetry is near 1, the signs and Vzz's axis say little.", "The line was fitted to shifts from −1.47 to +2.45 mm/s, so one outside that range may be further off.", "The remaining notes are on the crystal's structure and ground state.", "r²SCAN puts grey tin, the reference for Sn, about 0.1 eV per atom too far below white tin, the metal (against the real difference in Mehl et al., arXiv:2010.07168). So a metal's formation energy can be about 0.1 eV too high for each Sn atom, as our fit to measured intermetallics also finds, with a wide scatter. That changes its energy above the hull only where elemental Sn is a competing phase."], "values": {"sites": {"Au": {"isomer_shift_mm_per_s": null, "quadrupole_splitting_mm_per_s": -1.44, "Vzz_1e21_V_per_m2": -12.1, "asymmetry": 0.88, "Vzz_axis": "along b"}}}, "structure": {"cell": {"a": 7.433, "b": 4.489, "c": 4.977, "beta": 107.98}, "sites": [["Au", "2a", 0, 0, 0], ["Zn", "2a", 0.3749, 0, 0.1652], ["Zn", "2a", 0.5392, 0, 0.7468], ["Sn", "2a", 0.7851, 0, 0.423]], "relaxed_in": "r²SCAN", "starting_structure": "a calculated one from the Alexandria database"}, "ground_state": {"method": "r²SCAN", "program": "dft", "energy_above_hull_meV_per_atom": 138, "magnetic_order": "none"}, "notes_on_the_results": {"notes": ["The parameters are for atoms at rest. Velocities are for the γ ray of 77.3 keV. The splitting has the sign of eQVzz, for the ground level's tabulated quadrupole moment Q of +547 mb (Stone, IAEA, INDC(NDS)-0833, 2021).", "At Au the isomer shift comes out as +3.60 mm/s.", "By Löwdin's projections in the DFT code, Au's d orbitals hold 9.74 electrons, and dxy + dx²−y² − (dxz + dyz)/2 − dz² is +0.03, with z along the axis of Vzz. These counts move charge from anions to cations, so they compare only between sites with like neighbours, and to about 0.03 electron. A positive imbalance makes Vzz more positive, but uneven p orbitals, which aren't counted, often outweigh it.", "The isomer shift is against a source in Pt, from the density at the nucleus by a straight line that is fitted to the measured shifts of 12 sites. It misses those by nearly a fifth of their range, so the shift isn't given as a value."]}, "run_times": {"this_property": ["r²SCAN single point with electric field gradients (4 atoms, 12,844 k-points): 73 s on 16 vCPUs (Intel Xeon).", "r²SCAN single point with electric field gradients on a coarser k-mesh as a check (4 atoms, 5,184 k-points): 3.2 min on 4 vCPUs (Intel Xeon).", "r²SCAN single point (4 atoms, 2,700 k-points): 33 s on 16 vCPUs (Intel Xeon).", "Together these used 41 vCPU-minutes."]}}